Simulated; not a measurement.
{"material": "amorphous SiO₂/largely crystalline HfO₂ with an oxide layer of Ba, at 10.9×10¹⁴ cations/cm²", "family": "thinner and thicker dipole layers between amorphous silica and largely crystalline hafnia", "design": {"dopant": "Ba", "codopant": null, "share": 50, "cations": 12}, "added_cations_1e14_per_cm2": {"Ba": 10.88}, "method": "Learned potentials made this structure. NEP89 quenched the two films, and PET-MAD relaxed them, and then, with every mass set to 25 u, melted the middle of the stack at 5000 K, held it at 3200 K for 4.5 ps, cooled it to 1400 K in 9 ps and then to 100 K, and relaxed it. r²SCAN at 500 eV (PAW, Γ point, dipole correction) then relaxed it for up to 12 steps, towards 0.12 eV/Å. Atoms tagged 0 stayed where the potentials put them, and those tagged 2 moved as one body. The undoped stacks' and crystalline oxides' values were calculated beforehand in the DFT code, with the same PAW files. A threshold shift is the vacuum step of a blank, which is the same stack with a layer of HfO₂, less this stack's. The blank's layer has as many cations as this one. What HSE06 adds to the blank is taken from a blank with eight. No cell was tested for whether bonds still join the silica to the hafnia.", "check_against_measurements": "At this dose the method failed its check. With La, Al and Y, mean shifts from the blank were 0.37 V off, where predicting no shift gives 0.29, though the three came out in the measured order. From the stack with no layer, which wasn't the check's zero, they were 0.20 V off. The measured values were interpolated or scaled from other doses, and the other elements and quantities are unchecked at this one. No measured shift was compared for Ba.", "limits": "There is no silicon channel, gate metal or fixed charge, and the layer was put at the interface by hand. The potentials have no explicit long-range electrostatics. PET-MAD's energies favour large dipoles more than r²SCAN's do, so it probably exaggerates differences between layers. The slab's free faces can set its gap. The melt's height is fixed by an assumed volume for each oxide, which the added thickness mostly repeats.", "note": "This is one small glass. Its step scatters from glass to glass by 0.6 to 1.2 V, depending on the layer, so only the mean of many is a prediction. A state's shares are as the DFT code divides it among the atoms, and another division would give other shares.", "zero_of_the_shifts": "The blank only adds HfO₂ to HfO₂, which should shift nothing, yet its vacuum step lies 0.41 ± 0.05 V from that of the stack with no layer, for an unknown cause. So the zero of these shifts is unsure by about that much, and those from the blank were mostly more negative than the measured ones.", "threshold_shift_of_all_cells_V": {"mean": -1.905, "standard_error": 0.092, "cells": 128, "mean_from_the_stack_with_no_layer": -1.495}, "r2SCAN": {"vacuum_step_hafnia_less_silica_eV": 0.819, "slab_gap_eV": 1.949, "highest_filled_state_shares": {"O": 0.89, "Si": 0.0, "Hf": 0.0, "Ba": 0.1}, "lowest_empty_state_shares": {"O": 0.66, "Si": 0.31, "Hf": 0.0, "Ba": 0.03}, "threshold_shift_V": -1.962, "largest_force_left_eV_per_angstrom": 0.219, "dopants": {"Ba": {"effective_coordination_number": 5.14, "oxygen_bond_angstrom": 2.661, "share_of_its_oxygens_on_Si": 0.5, "share_of_its_oxygens_on_Hf": 0.5}}, "Si_O_Si_bridges": 40, "oxygens_on_one_Si": 15, "O_O_bonds": 0}, "structure_from_the_learned_potentials": {"cell_angstrom": [10.5, 10.5, 32.0], "elements": "O O O O O O Si O Si Si Si O O O O O Si Si Si O O O O O O Si Si Si O O O Si O O O O Si O O O O Si O O O O Si Si O O Si Si O O Si O O O O O Si Si Si Si O O O Si O O O Si O O Hf O O Hf O Hf O O O Hf O Hf O O O O Hf O Hf Hf Hf Hf O O O O O O Hf O O O Hf O Hf O O O O Hf O O Hf Hf O O O Hf O O Hf O Hf O O O Hf Hf O O O Hf Hf O O O O Hf O O Ba Ba O O O Ba O O Ba Ba Ba O Ba Ba O O O O Ba O Ba O Ba Ba", "tags": "101110011011010001010010011000100001011110010000100011110011111001010101211122122221221112212111211211222111121122221212211221122111221221112221111111111111111111111111", "positions_angstrom": [[7.86, 2.714, 10.006], [5.072, 6.774, 6.796], [6.534, 5.159, 9.543], [5.937, 2.649, 17.608], [7.411, 1.046, 12.9], [7.881, 7.636, 6.458], [1.552, 8.604, 6.801], [7.699, 7.139, 10.896], [4.678, 5.233, 9.874], [4.148, 9.952, 6.633], [8.173, 10.488, 12.021], [4.984, 6.769, 10.421], [2.979, 3.093, 6.703], [2.391, 0.431, 15.454], [3.766, 5.393, 8.525], [9.77, 1.144, 8.89], [4.413, 2.364, 6.934], [7.936, 7.35, 12.514], [8.202, 1.289, 9.294], [4.159, 4.23, 10.953], [1.189, 4.68, 8.285], [5.832, 3.13, 6.626], [9.716, 6.536, 16.951], [2.469, 7.542, 7.666], [9.342, 5.638, 5.737], [0.638, 9.889, 11.774], [3.471, 0.197, 12.195], [9.357, 4.074, 6.184], [6.7, 7.83, 8.65], [0.802, 9.751, 7.664], [9.81, 0.199, 12.193], [0.252, 5.694, 9.146], [4.373, 0.968, 6.086], [9.897, 6.681, 8.145], [2.63, 5.498, 6.202], [7.845, 4.525, 11.863], [3.447, 0.871, 9.087], [3.875, 1.374, 13.291], [0.666, 9.769, 10.166], [1.958, 2.879, 14.25], [1.445, 5.786, 12.826], [7.42, 2.819, 6.906], [1.883, 1.278, 8.904], [9.476, 6.751, 12.656], [0.444, 3.66, 6.096], [4.423, 2.023, 8.523], [1.805, 4.212, 6.828], [0.62, 0.262, 8.904], [6.823, 6.832, 13.504], [3.784, 10.035, 8.226], [9.432, 7.019, 6.605], [6.34, 7.835, 7.072], [4.012, 9.272, 12.487], [9.591, 4.731, 9.846], [6.536, 6.852, 9.9], [0.896, 8.396, 12.355], [8.34, 2.939, 5.498], [7.462, 1.465, 7.839], [0.802, 6.512, 10.427], [3.795, 0.785, 10.674], [2.979, 1.722, 14.713], [8.121, 4.268, 10.361], [0.498, 6.813, 12.063], [3.541, 6.37, 7.251], [8.438, 3.956, 7.582], [7.832, 0.141, 10.373], [2.795, 9.296, 5.928], [5.176, 3.439, 16.421], [5.598, 9.187, 6.508], [7.989, 8.982, 12.563], [0.24, 7.899, 6.062], [9.242, 6.504, 18.504], [7.819, 3.092, 24.484], [1.378, 10.162, 21.068], [3.121, 6.67, 21.829], [7.015, 10.281, 17.306], [7.818, 10.093, 24.484], [3.98, 1.338, 24.981], [8.141, 2.984, 21.218], [1.315, 6.587, 26.076], [7.862, 1.34, 26.441], [10.347, 6.589, 24.682], [10.346, 3.089, 24.684], [6.732, 2.934, 22.551], [2.609, 4.838, 26.452], [1.315, 3.087, 26.077], [1.019, 4.86, 21.694], [1.952, 8.028, 18.296], [9.629, 1.126, 22.842], [7.862, 4.84, 26.439], [6.569, 3.087, 26.071], [3.788, 8.451, 22.817], [9.232, 4.838, 24.969], [10.106, 3.199, 21.818], [3.196, 3.087, 22.025], [8.203, 10.048, 22.3], [0.169, 1.338, 26.497], [8.043, 6.599, 21.254], [4.542, 4.836, 16.985], [5.422, 1.337, 26.502], [8.518, 10.205, 20.454], [2.572, 6.977, 15.692], [1.315, 10.087, 26.077], [0.168, 4.839, 26.498], [2.568, 6.591, 24.495], [0.086, 3.015, 19.911], [9.998, 6.473, 21.748], [9.35, 4.847, 22.877], [0.722, 8.938, 19.561], [10.345, 10.087, 24.686], [1.218, 7.512, 21.342], [3.552, 1.09, 22.822], [5.093, 10.088, 24.689], [6.569, 6.586, 26.07], [2.61, 1.341, 26.453], [5.422, 8.336, 26.502], [3.171, 6.541, 17.522], [9.232, 1.338, 24.969], [9.366, 8.378, 22.839], [2.567, 3.092, 24.494], [7.82, 6.591, 24.484], [6.627, 6.683, 22.551], [2.824, 3.221, 20.103], [2.61, 8.34, 26.451], [3.981, 8.337, 24.979], [6.549, 8.798, 22.326], [1.45, 4.64, 19.64], [5.422, 4.837, 26.502], [7.861, 8.339, 26.438], [9.487, 8.005, 19.152], [4.927, 10.084, 22.097], [1.305, 0.335, 22.799], [0.168, 8.336, 26.499], [5.093, 3.087, 24.689], [5.102, 2.902, 21.461], [6.569, 10.086, 26.071], [9.233, 8.337, 24.968], [4.825, 10.071, 20.223], [6.54, 0.871, 22.563], [0.405, 10.3, 18.21], [5.094, 6.587, 24.687], [3.98, 4.837, 24.98], [2.567, 10.094, 24.495], [3.57, 4.92, 22.804], [8.402, 1.655, 18.88], [4.664, 10.452, 17.637], [1.768, 4.843, 17.686], [4.048, 2.357, 15.809], [1.326, 2.213, 22.338], [6.816, 8.451, 19.379], [1.823, 0.373, 12.246], [4.878, 7.534, 17.577], [7.812, 1.424, 15.585], [0.364, 4.726, 15.535], [1.398, 1.956, 17.638], [3.013, 5.986, 19.878], [5.525, 4.664, 19.563], [6.768, 6.362, 16.128], [6.352, 4.809, 22.974], [6.192, 3.788, 15.194], [5.091, 6.714, 21.284], [9.764, 2.568, 16.572], [0.794, 8.804, 16.091], [7.682, 6.063, 18.504], [3.894, 7.069, 13.446], [10.112, 5.704, 19.677], [1.751, 3.358, 11.834], [5.99, 3.118, 12.74]]}, "structure_after_r2SCAN": {"cell_angstrom": [10.5, 10.5, 32.0], "elements": "O O O O O O Si O Si Si Si O O O O O Si Si Si O O O O O O Si Si Si O O O Si O O O O Si O O O O Si O O O O Si Si O O Si Si O O Si O O O O O Si Si Si Si O O O Si O O O Si O O Hf O O Hf O Hf O O O Hf O Hf O O O O Hf O Hf Hf Hf Hf O O O O O O Hf O O O Hf O Hf O O O O Hf O O Hf Hf O O O Hf O O Hf O Hf O O O Hf Hf O O O Hf Hf O O O O Hf O O Ba Ba O O O Ba O O Ba Ba Ba O Ba Ba O O O O Ba O Ba O Ba Ba", "tags": "101110011011010001010010011000100001011110010000100011110011111001010101211122122221221112212111211211222111121122221212211221122111221221112221111111111111111111111111", "positions_angstrom": [[7.87, 2.724, 9.98], [5.072, 6.774, 6.796], [6.591, 5.183, 9.48], [6.223, 2.652, 17.449], [7.583, 1.11, 12.91], [7.881, 7.636, 6.458], [1.552, 8.604, 6.801], [7.748, 7.212, 10.855], [4.728, 5.215, 9.853], [4.148, 9.952, 6.633], [8.285, 10.513, 12.035], [5.021, 6.738, 10.421], [2.979, 3.093, 6.703], [3.03, 0.606, 15.555], [3.766, 5.393, 8.525], [9.77, 1.144, 8.89], [4.413, 2.364, 6.934], [8.033, 7.372, 12.475], [8.202, 1.289, 9.294], [4.275, 4.155, 10.897], [1.189, 4.68, 8.285], [5.832, 3.13, 6.626], [10.19, 6.496, 16.76], [2.469, 7.542, 7.666], [9.342, 5.638, 5.737], [0.747, 9.876, 11.778], [3.6, 0.12, 12.154], [9.357, 4.074, 6.184], [6.7, 7.83, 8.65], [0.802, 9.751, 7.664], [9.929, 0.218, 12.17], [0.252, 5.694, 9.146], [4.373, 0.968, 6.086], [9.897, 6.681, 8.145], [2.63, 5.498, 6.202], [7.815, 4.607, 11.788], [3.447, 0.871, 9.087], [4.133, 1.311, 13.143], [0.739, 9.778, 10.163], [2.31, 2.872, 14.127], [1.543, 5.762, 12.791], [7.42, 2.819, 6.906], [1.883, 1.278, 8.904], [9.551, 6.733, 12.589], [0.444, 3.66, 6.096], [4.423, 2.023, 8.523], [1.805, 4.212, 6.828], [0.62, 0.262, 8.904], [6.9, 6.855, 13.44], [3.784, 10.035, 8.226], [9.432, 7.019, 6.605], [6.34, 7.835, 7.072], [4.147, 9.188, 12.374], [9.587, 4.732, 9.807], [6.566, 6.86, 9.908], [0.972, 8.375, 12.327], [8.34, 2.939, 5.498], [7.462, 1.465, 7.839], [0.843, 6.5, 10.401], [3.828, 0.74, 10.632], [3.434, 1.817, 14.606], [8.107, 4.289, 10.308], [0.588, 6.794, 12.05], [3.541, 6.37, 7.251], [8.438, 3.956, 7.582], [7.879, 0.149, 10.389], [2.795, 9.296, 5.928], [5.715, 3.604, 16.255], [5.598, 9.187, 6.508], [8.118, 9.002, 12.564], [0.24, 7.899, 6.062], [9.831, 6.554, 18.35], [8.584, 3.16, 24.362], [2.21, 10.242, 21.013], [3.831, 6.79, 21.706], [7.733, 10.396, 17.268], [8.584, 10.161, 24.362], [4.745, 1.406, 24.859], [8.9, 3.004, 21.1], [2.08, 6.655, 25.954], [8.628, 1.408, 26.319], [11.112, 6.657, 24.56], [11.111, 3.157, 24.562], [7.493, 3.009, 22.428], [3.375, 4.906, 26.33], [2.08, 3.155, 25.955], [1.706, 4.982, 21.602], [2.446, 8.225, 18.3], [10.396, 1.204, 22.73], [8.627, 4.908, 26.317], [7.335, 3.155, 25.949], [4.553, 8.528, 22.695], [9.998, 4.906, 24.846], [10.845, 3.266, 21.732], [3.959, 3.18, 21.902], [8.988, 10.094, 22.215], [0.934, 1.406, 26.375], [8.76, 6.724, 21.163], [5.112, 5.018, 16.791], [6.188, 1.405, 26.38], [9.742, 10.05, 20.44], [2.951, 7.155, 15.704], [2.081, 10.155, 25.955], [0.933, 4.907, 26.376], [3.334, 6.659, 24.373], [0.818, 3.136, 19.819], [10.694, 6.549, 21.701], [10.047, 4.891, 22.772], [1.143, 9.169, 19.612], [11.11, 10.155, 24.563], [1.866, 7.61, 21.261], [4.315, 1.174, 22.709], [5.858, 10.156, 24.567], [7.334, 6.655, 25.948], [3.375, 1.409, 26.331], [6.187, 8.405, 26.38], [3.672, 6.787, 17.53], [9.998, 1.406, 24.847], [10.09, 8.432, 22.767], [3.333, 3.16, 24.372], [8.585, 6.66, 24.362], [7.323, 6.748, 22.441], [3.558, 3.408, 19.997], [3.375, 8.408, 26.328], [4.747, 8.405, 24.857], [7.313, 8.887, 22.149], [2.101, 4.793, 19.563], [6.187, 4.906, 26.38], [8.627, 8.407, 26.316], [10.079, 8.127, 18.728], [5.69, 10.179, 21.988], [2.103, 0.454, 22.711], [0.933, 8.404, 26.377], [5.858, 3.156, 24.567], [5.862, 2.958, 21.331], [7.335, 10.154, 25.949], [9.998, 8.406, 24.846], [5.607, 10.19, 20.119], [7.34, 0.928, 22.397], [1.01, 10.559, 18.268], [5.859, 6.655, 24.565], [4.745, 4.905, 24.858], [3.333, 10.162, 24.372], [4.293, 5.019, 22.65], [9.225, 1.585, 18.822], [5.303, 10.522, 17.545], [2.398, 4.992, 17.614], [4.636, 2.713, 15.306], [2.095, 2.317, 22.185], [7.479, 8.487, 19.302], [1.953, 0.31, 12.295], [5.422, 7.724, 17.482], [8.383, 1.592, 15.553], [0.952, 4.775, 15.512], [2.13, 2.106, 17.633], [3.677, 6.16, 19.737], [6.107, 4.702, 19.405], [7.322, 6.498, 16.058], [7.077, 4.875, 22.857], [6.926, 3.934, 15.201], [5.809, 6.783, 21.145], [10.382, 2.624, 16.576], [1.096, 8.915, 16.244], [8.274, 6.099, 18.442], [4.115, 7.046, 13.533], [10.767, 5.867, 19.551], [1.919, 3.309, 11.791], [6.124, 3.164, 12.894]]}, "run_times": ["melt and quench of 2 cells with the learned potential PET-MAD, 64 runs (168 atoms): 2,013 to 5,289 s each on 4 vCPUs (AMD EPYC, Intel Xeon).", "r²SCAN relaxation, 127 runs (168 atoms): 137 to 1,746 s each on 16 vCPUs (AMD EPYC, Intel Xeon).", "HSE06 single point, 4 runs (168 atoms): 495 to 1,125 s each on 16 vCPUs (AMD EPYC, Intel Xeon).", "r²SCAN relaxation (168 atoms): 643 s on 16 vCPUs (AMD EPYC)."]}